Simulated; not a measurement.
{"formula": "W3CrB3", "space_group": "Cmcm", "property": "Bader charges", "method": {"name": "r²SCAN, with Bader's analysis of the density", "program": "our DFT code", "known_error": "In our tests on over 100 crystals, our DFT code's and VASP's mean charges of an element differed by 0.01 e in the median, and by about 0.3 e at most, in perchlorates, where our DFT code's match a calculation with all the electrons."}, "notes": ["Sites are numbered by element in the order of the structure's list, and are given only where an element's atoms differ by 0.05 e or more.", "A Bader charge is not an oxidation state: in a salt it's usually smaller, and in an alloy it also counts how the atoms share the space.", "Our own script averages the atoms' charges, and gives any maximum of the density on a bond between two like atoms of a non-metal or metalloid to those atoms.", "Electrons between the atoms, as in an electride, count as an atom's unless the density has a maximum there.", "The values leave out spin–orbit coupling.", "The remaining notes are on the crystal's structure and ground state.", "r²SCAN puts the magnetic metals Cr, Fe and Co too low in energy beside many of their compounds, so one that has been made can seem unstable, most of all where that element is among its competing phases."], "values": {"mean_charges_e": {"W": 0.76, "Cr": 0.53, "B": -0.94}, "charges_of_unlike_sites_e": {"B1": -0.86, "B2": -0.98}, "mean_basin_volumes_Å3": {"W": 13.1, "Cr": 9.1, "B": 8.3}}, "structure": {"cell": {"a": 3.101, "b": 8.592, "c": 11.014}, "sites": [["W", "4c", 0, 0.0068, 0.25], ["W", "8f", 0, 0.2951, 0.1077], ["Cr", "4a", 0, 0, 0], ["B", "4c", 0, 0.7149, 0.25], ["B", "8f", 0, 0.404, 0.6088]], "relaxed_in": "r²SCAN", "starting_structure": "a calculated one, made by putting other elements into a structure from the Materials Project or the Crystallography Open Database and relaxing it with the learned potential PET-OMat"}, "ground_state": {"method": "r²SCAN", "program": "our DFT code", "energy_above_hull_meV_per_atom": 26, "magnetic_order": "none"}, "run_times": {"this_property": ["Our DFT code, r²SCAN single point with Bader charges (14 atoms, 648 k-points): 21 s on 16 vCPUs (AMD EPYC)."]}}